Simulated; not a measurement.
{"step": "CHNH2* → CHNH* + H*", "face": "Al₃Ta(110)", "about": "Part of a network of reactions for the thermal atomic layer deposition of Al3Ta on itself. The slab was cut from the crystal at rev-vdW-DF2's lattice (a = 3.846, c = 8.550 Å), and is 8.1 Å thick, with its lowest 57% of atoms held and Al outermost. In rev-vdW-DF2 it had the lowest surface energy of 23 endings of 9 low-index faces that aren't polar, each in its smallest cell, at chemical potentials midway between those of the film's equilibria with its two neighbouring solids. In rev-vdW-DF2's tests of this slab with Cl, CO and an adatom, a finer k-mesh than the energies' moved an energy of adsorption by up to 0.01 eV (0.7%), a wider cell (where the site was the same) by 0.01 eV (0.6%), and more held layers by 0.04 eV (2.3%), where the percentages are of those energies' mean size.", "method": "Plane-wave PAW DFT in our DFT code. rev-vdW-DF2 made the structures and vibrations, from starts that learned potentials proposed, and r²SCAN+rVV10, optB88-vdW and RPBE are single points on those structures. optB88-vdW is close kin to rev-vdW-DF2, so their agreement shows little, and RPBE has no dispersion, so it binds large fragments too weakly. A star marks what is adsorbed. Each fragment is alone in its cell on a clean face, where a film that grows is crowded and rough. Energies are electronic, with no zero-point energy unless they say so. The slab is Al66Ta18, with its lowest 48 atoms held, in a cell of 1.40 nm² by 25 Å, with a dipole correction. Its k-mesh is 2×2 shifted for structures and 3×3 for energies, which are extrapolated from a Gaussian smearing of 0.2 eV. Each energy had a search for lower electronic states. rev-vdW-DF2's also tested for a magnet, and the other methods have spin only where it found one. Wavenumbers are with the slab held still, so by the reduced mass the stretch of a bond to one of its atoms is too low, by up to about half where that atom is much the lighter. Reactants and products are each at their lowest found, and apart, from runs that aren't among those timed here. Atoms count as bonded within 1.22 times the sum of their covalent radii plus 0.1 Å, and hollows of different stacking aren't told apart.", "search": "The learned potential PET-MAD began 18 scans and 40 guesses with the bonds half made, and refined the lowest, which it also tried at 24 other places. Another learned potential climbed from 32 copies of the lowest tops. DFT tried 4 of the lowest paths, and a lower one may exist. Moves between sites and conformers are taken to be faster than the step. One calculator jumped between all these structures, which is the likely cause of any warning on its trajectory's energy.", "known_errors": ["Against 15 barriers of small molecules on Ru, Rh, Ir and NiAl, derived from measurements (three are those of functionals that match molecular beams, one of them RPBE), the mean absolute error was 0.41 eV (46% of the mean size) in rev-vdW-DF2, 0.50 (55%) in r²SCAN+rVV10, 0.35 (39%) in optB88-vdW and 0.16 (18%) in RPBE. On average rev-vdW-DF2 put the 7 from the gas 0.56 eV (77%) too low, the 5 splittings on the surface 0.29 eV (31%) too low and the 3 recombinations 0.28 eV (22%) too high. In rev-vdW-DF2, 29 differences between them of over 0.2 eV (0.87 on average) were 58% off, and 86% had the right sign. So rev-vdW-DF2 missed our pass mark (0.2 eV and 25%, with differences under 50% off and 85% right in sign). RPBE met it. Trends between faces are barely tested. No measured case had a halogen, a precursor or a large ligand, or was on Mo or a silicide.", "A random 162 steps were searched again on PET-MAD alone, about three times as hard and from another seed. In rev-vdW-DF2 its top was over 0.1 eV lower (about 14% of a typical barrier) in 24, and that much higher in 11. Only 10 of the lower ones were converged saddles that lead to the products, and those were at most 0.5 eV lower.", "As a test of the program alone, VASP made r²SCAN+rVV10 single points on the same structures for 1099 steps of smaller fragments without spin. Its barriers differed from our DFT code's by a mean 0.004 eV (0.6% of their mean size), and by at most 0.03."], "outcome": "The top is a saddle that was converged on DFT's forces, with a negative curvature along its mode. DFT relaxations from its two sides gave the structures before and after it. Those could stop at 0.05 eV/Å, so either may be a shelf and no true minimum.", "top_above_the_reactants_eV": {"rev-vdW-DF2": 1.37, "r²SCAN+rVV10": 1.58, "optB88-vdW": 1.39, "RPBE": 1.45, "range": "0.21 eV, 15% of their mean size (0.21 eV without RPBE)"}, "reaction_energy_eV": {"rev-vdW-DF2": 0.21, "r²SCAN+rVV10": 0.28, "optB88-vdW": 0.11, "RPBE": 0.01, "range": "0.27 eV, 177% of their mean size (0.17 eV without RPBE)", "signs": "too near zero to tell"}, "rates": {"about": "By transition-state theory, at kT/h over the highest in free energy of the top and the two sides, with no tunnelling, diffusion or count of equivalent paths. Where two fragments meet, a constant is per site, and is to be multiplied by both coverages. The adsorbate's atoms vibrate harmonically on a rigid slab, with imaginary modes and those under 50 cm⁻¹ raised to that, which understates the entropy of what is loosely bound.", "°C": [200, 300, 400], "forward": {"rev-vdW-DF2_zero_point_change_to_the_top_eV": -0.23, "rev-vdW-DF2_prefactor_over_the_top_at_300_°C_per_s": "8.5e+12", "log10_rate_constant_per_s": {"rev-vdW-DF2": [0.7, 2.9, 4.5], "r²SCAN+rVV10": [-1.5, 1.1, 2.9], "optB88-vdW": [0.5, 2.7, 4.3], "RPBE": [-0.1, 2.2, 3.9], "range": [2.2, 1.8, 1.6], "range_without_RPBE": [2.2, 1.8, 1.6]}}, "backward": {"rev-vdW-DF2_zero_point_change_to_the_top_eV": -0.06, "rev-vdW-DF2_prefactor_over_the_top_at_300_°C_per_s": "3.2e+12", "log10_rate_constant_per_s": {"rev-vdW-DF2": [0.8, 2.8, 4.3], "r²SCAN+rVV10": [-0.7, 1.6, 3.3], "optB88-vdW": [-0.5, 1.8, 3.4], "RPBE": [-2.1, 0.5, 2.3], "range": [2.9, 2.3, 2.0], "range_without_RPBE": [1.5, 1.2, 1.0]}}}, "in_rev-vdW-DF2": {"apart": {"CHNH2*": "C to 2 Al and 1 Ta; N to 1 Al", "CHNH*": "C to 1 Al; N to 1 Al", "H*": "H to 2 Al"}, "along_the_path": {"before": {"eV_against_the_top_on_the_structures_mesh": -1.37, "parting_N3–H5_Å": 1.03, "bonded": "C to 2 Al and 1 Ta; N to 1 Al"}, "top": {"eV_against_the_top_on_the_structures_mesh": 0.0, "parting_N3–H5_Å": 1.64, "bonded": "C to 2 Al and 1 Ta; N to 1 Al; H to 1 Al"}, "after": {"eV_against_the_top_on_the_structures_mesh": -1.2, "parting_N3–H5_Å": 4.1, "bonded": "C to 1 Al and 1 Ta; N to 2 Al; H to 1 Al"}}, "at_the_top": {"bonds_to_the_slab_Å": {"C1–Al(s)": [2.11, 2.48], "C1–Ta(s)": [2.24], "N3–Al(s)": [1.94], "H5–Al(s)": [1.9]}, "own_bonds_Å": {"C1–H2": 1.11, "C1–N3": 1.42, "N3–H4": 1.03}, "bader_charge_e": -1.82, "bader_charges_e": {"C1": -0.61, "H2": -0.01, "N3": -1.24, "H4": 0.35, "H5": -0.31}, "work_function_eV": {"clean": 4.01, "with_it": 3.85}, "d_band_centre_of_the_bonded_atoms_when_clean_eV": 0.47, "largest_move_of_a_slab_atom_Å": 0.22, "wavenumbers_cm-1": "1129i 181 270 409 453 459 674 725 860 951 1045 1105 1277 2884 3316", "structure_Å": "C1 0.00 0.00 0.89; H2 -0.77 0.41 1.57; N3 1.23 -0.29 1.56; H4 1.16 -0.44 2.57; H5 1.91 1.20 1.38; Ta(s) 0.26 0.59 -1.25; Al(s) 1.85 -1.46 0.14; Al(s) -1.11 -1.55 0.00; Al(s) 1.72 2.68 0.21"}}, "run_times": ["a search for a fragment's poses with the learned potential PET-MAD (89 atoms): 221 s on 16 vCPUs (Intel Xeon).", "a search for a step's saddles with the learned potential PET-MAD (89 atoms): 357 s on 16 vCPUs (AMD EPYC).", "rev-vdW-DF2 search for a saddle and its ends in our DFT code, with the learned potential PET-MAD choosing the steps, 2 runs (89 atoms): 470 to 765 s each on 16 vCPUs (AMD EPYC).", "rev-vdW-DF2 relaxation of a slab in our DFT code (84 atoms): 35 s on 16 vCPUs (AMD EPYC).", "rev-vdW-DF2 single point on a slab in our DFT code, with a search for lower electronic states, 3 runs (84 to 89 atoms): 18 to 341 s each on 16 vCPUs (AMD EPYC).", "r²SCAN+rVV10 single point on a slab in our DFT code, with a search for lower electronic states, 2 runs (84 to 89 atoms): 126 to 335 s each on 16 vCPUs (AMD EPYC, Intel Xeon).", "optB88-vdW single point on a slab in our DFT code, with a search for lower electronic states, 2 runs (84 to 89 atoms): 29 to 47 s each on 16 vCPUs (AMD EPYC).", "RPBE single point on a slab in our DFT code, with a search for lower electronic states, 2 runs (84 to 89 atoms): 28 to 45 s each on 16 vCPUs (AMD EPYC).", "searches for saddles and their ends with a learned potential, and not DFT (89 atoms): 21 s on one shared H100.", "rev-vdW-DF2 force constants of an adsorbate by finite differences in our DFT code (89 atoms): 426 s on 16 vCPUs (AMD EPYC)."]}